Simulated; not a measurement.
{"title": "HF splitting its H–F bond, from starts over Ge and O, on bare rutile GeO₂(110)", "sort": "an etchant's dissociation", "process": "chemical etching, by neutral molecules or atoms in a vacuum, with no ions, light or solvent", "equation": "the surface + HF(g) → F (on 1 Ge) + H (on 1 O)", "notation": "A star marks an atom that is bound to the rest of the solid, a dot a dangling bond, and (g) one molecule or atom in the gas.", "surface": "bare rutile GeO₂(110).", "molecules": ["HF, hydrogen fluoride"], "series": [{"series": "A molecule parts over two of the surface's atoms (the proton's relay: none; the surface: bare rutile GeO₂(110); the atoms to which its halves are drawn: Ge and O)", "what_changes": "the etchant", "here": "HF"}, {"series": "A molecule parts over two of the surface's atoms (the etchant: HF; the proton's relay: none; the atoms to which its halves are drawn: a cation and O)", "what_changes": "the surface and its site", "here": "bare rutile GeO₂(110); Ge and O"}, {"series": "A molecule parts over two of the surface's atoms (the etchant: HF; the proton's relay: none; the surface: bare rutile GeO₂(110); the atoms to which its halves are drawn: Ge and O; the earlier steps' gas: HF)", "what_changes": "the number of earlier steps on that atom", "here": "0"}], "method": {"slab": "The slab was cut from the bulk crystal, with 4 trilayers, of which the lowest 2 are held. Its back is bare and relaxed. For this record DFT relaxed all but the 72 held atoms of the slab's 144 (Ge₄₈O₉₆), in a periodic cell of 10.62 by 10.62 Å at 72° (1.07 nm²) that is 27.5 Å high. The cell's sides and the held atoms' places were set beforehand, with our DFT code, another plane-wave PAW code.", "dft": "Plane-wave PAW DFT in VASP 6.6.1, with a cutoff of 500 eV, the Γ point alone, Gaussian smearing of 0.01 eV and a dipole correction. Each gas is one molecule in a box, at the same cutoff. The PAW datasets are VASP's F_GW_new, Ge_d, H_GW and O_GW_new, whose projectors are applied in real space on slabs. Structures were converged on r²SCAN+rVV10's own forces, to 0.03 eV/Å unless a doubt says otherwise, by our optimiser, in which a learned potential only chooses the next point. Each energy is then a single point from a fresh start, with its total moment held at a whole number. Where a closed shell on a slab had orbitals that polarise easily, or a narrow gap, a start with opposed moments was tried too, and a triplet if that won, if the gap was narrow or, in r²SCAN+rVV10, if one atom had filled and empty levels close together. A molecule with a small gap was tried at other total moments. Other methods began from r²SCAN+rVV10's moments, and on a slab kept an open shell's total. The lowest state is given, and that search can miss a lower one. The values in HSE06-D3(BJ), rev-vdW-DF2 and RPBE are such single points on r²SCAN+rVV10's structures, and not those methods' own minima or saddles. RPBE has no dispersion term, so can put a state that dispersion binds, as it does a large adsorbed molecule, far too high. Short launches in RPBE start each run, seed its spins, and print the charges of r²SCAN+rVV10's orbitals, which they then hold still. Their energies and forces, of which VASP can warn, aren't used. HSE06's exact exchange is on VASP's coarser grid (PRECFOCK = Fast), which by an estimate puts about 1% of such cases off by 0.02 to 0.05 eV, or over 10% of a small value.", "search": "Paths were searched with the potential PET-MAD (PET-MAD-S 1.6, learned from r²SCAN without spin), with D3(BJ) added. From 2 choices of reacting atoms it relaxed 80 poses with the bonds half made, tried to climb from 2 of them to saddles, and drove the bonds from 10 other starts, and found 10 paths, repeats included. One of the lowest paths was then tried in DFT. A lower path, or another reaction altogether, may exist. Any barrier between the gas and the path's start wasn't searched for in DFT. Beside those counts, a second search from 22 new starts, with another learned potential, offered DFT no further path.", "zero_point_terms": "They are harmonic, from the vibrations of 11 atoms at and around the reacting bonds, with all the others held. DFT's are from central differences of 0.03 Å, which soften the turning of an X–H, so that a free H₂'s or HF's reads up to about 200i cm⁻¹. "}, "known_errors": ["This sort of step hasn't been checked against measurements. Where 17 saddles from the same search were set against experiments, mostly for small molecules on silicon and metals, r²SCAN+rVV10's energy from the gas was off by 0.38 eV on average (70% of their mean size), and too low in 16. These checks, and any counts of repeated searches, are from calculations in our DFT code, another code. The quickest 26 of 28 steps that were searched afresh in both codes had the same sort of outcome, though in one a search found only a part of the path. Their r²SCAN+rVV10 barriers and other energies differed by a mean 0.018 eV (under 2%), and by at most 0.05 eV but for two reaction energies (0.13 and 0.28 eV), whose searches probably found different products. The other 2 weren't compared.", "In a random 44 steps with a whole barrier, a harder search from another seed moved that by a mean 0.04 eV (3%), and lowered no highest saddle by over 0.05 eV, but in two it found only a barrier 0.3 or 0.5 eV (5 or 48%) higher. Of eight with a partial or stray path, it lowered one by 1.05 eV (75% of those barriers' mean). Of 11 with no barrier, it gave a saddle in one. ", "Energies are electronic ones, extrapolated to no smearing, with no zero-point, thermal or entropy terms and no spin–orbit coupling. They hold for this slab and coverage, and the slab's size wasn't varied for this case."], "doubts": ["Binding on this face changes with the number of layers. On the bare slab, split water is bound about 0.1 eV (7%) more weakly than with five or six."], "reacting_bonds": {"mechanism_searched": "The molecule's F is drawn towards Ge, but may end elsewhere. Its H is drawn towards O, but may end elsewhere.", "site_and_mechanism": "over two atoms that aren't bonded", "bonds_to_break": ["F145–H146"], "pairs_that_the_search_drew_together": ["Ge115–F145", "O142–H146"]}, "outcome": "No barrier was found along this path. DFT followed it downhill to the reacted state. It starts 0.30 eV below the reactants apart, with the gas's nearest atom 2.4 Å from one of the surface's.", "values": [{"quantity": "barrier from the path's start to its end", "definition": "No saddle was found, in r²SCAN+rVV10. The other methods didn't test that.", "eV": {"r²SCAN+rVV10": 0.0}}, {"quantity": "reaction energy", "definition": "The energy of the path's end less that of the reactants apart. It's negative where the step releases energy. The product is the minimum in which this path ends, and may not be the lowest.", "eV": {"r²SCAN+rVV10": -1.96, "HSE06-D3(BJ)": -1.79, "rev-vdW-DF2": -1.65, "RPBE": -1.1}, "agreement": "The slab's 3 methods with dispersion agree on the sign, and span 0.31 eV, or 16% of r²SCAN+rVV10's value. RPBE, without dispersion, has the same sign as r²SCAN+rVV10.", "zero_point_term_to_add_eV": {"r²SCAN+rVV10": 0.13}}], "notes": ["A separate search over sites and conformers found no product of this equation alone that lies more than 0.05 eV below this path's."], "states": {"about": "All of these are r²SCAN+rVV10's, unless a key names another method. An atom's number is its place in the cell, and a bonded neighbour is any atom within about 1.3 times the sum of the covalent radii, which at a saddle can be a mere contact. Energies count from the surface before the step, with any arriving gas far away. Stiff vibrations are the harmonic ones above 1300 cm⁻¹, of the atoms around the reacting bonds alone. A slab's gap and edges are those of the whole thin slab at its k-points, surface states and underside included, so they aren't the material's own. Where a molecule has no bound empty level, its LUMO is a state of its box. The dipole is the whole cell's, and is positive where its positive end is on top. Bader's charges are from VASP's smooth valence density, in basins that critic2 found, and in tests lay up to 0.23 e from those of our DFT code (about 6% of Si's, and 10% of H's). ", "in_order": [{"state": "the surface before the step", "is": "a minimum", "bonded_neighbours_Å": {"Ge115": "O103 1.80, O132 1.87, O127 1.87, O138 1.87, O133 1.87", "O142": "Ge124 1.79, Ge123 1.79"}, "bader_charges_e": {"Ge115": 2.5, "O142": -1.21}, "gap_eV": {"r²SCAN+rVV10": 2.26, "HSE06-D3(BJ)": 3.49}, "band_edges_from_the_vacuum_eV": {"r²SCAN+rVV10": {"highest_filled": -8.28, "lowest_empty": -6.02}, "HSE06-D3(BJ)": {"highest_filled": -9.17, "lowest_empty": -5.68}}, "dipole_e_Å": -0.01}, {"state": "the arriving gas", "is": "a molecule of HF", "lengths_Å": {"F145–H146": 0.92}, "stiff_vibrations_per_cm": [4055], "bonded_neighbours_Å": {"F145": "H146 0.92", "H146": "F145 0.92"}, "bader_charges_e": {"F145": -0.77, "H146": 0.77}, "homo_lumo_gap_eV": {"r²SCAN+rVV10": 9.72, "HSE06-D3(BJ)": 10.73}}, {"state": "the path's start", "is": "no minimum, but the point from which DFT's free relaxation began, as the potential's search placed it", "energy_eV": -0.3, "lengths_Å": {"F145–H146": 0.93, "Ge115–F145": 3.97, "O142–H146": 2.41}}, {"state": "the path's end", "is": "a minimum", "energy_eV": -1.96, "lengths_Å": {"F145–H146": 1.97, "Ge115–F145": 1.77, "O142–H146": 0.98}, "stiff_vibrations_per_cm": [3523], "bonded_neighbours_Å": {"Ge115": "F145 1.77, O138 1.88, O133 1.88, O132 1.91, O127 1.91, O103 1.97", "O142": "H146 0.98, Ge124 1.94, Ge123 1.94", "F145": "Ge115 1.77", "H146": "O142 0.98"}, "bader_charges_e": {"Ge115": 2.6, "O142": -1.3, "F145": -0.73, "H146": 0.71, "sum over the atoms from the gas": -0.03}, "gap_eV": {"r²SCAN+rVV10": 2.31, "HSE06-D3(BJ)": 3.54}, "dipole_e_Å": 0.04}]}, "structures": {"about": "Positions in Å of the reacting groups and the atoms that hold them, with the vacuum along +z. The minima and saddles are r²SCAN+rVV10's. The slab is periodic in its plane, so two bonded atoms may be printed a cell apart.", "the path's start": "O103 8.80 2.52 14.68; Ge115 8.80 2.51 16.49; Ge123 5.82 4.19 16.87; Ge124 8.14 5.87 16.87; O127 9.29 4.29 16.77; O132 6.96 2.61 16.77; O133 10.64 2.42 16.77; O138 8.31 0.74 16.77; O142 6.99 5.02 17.96; F145 8.29 3.37 20.33; H146 7.74 4.06 20.03", "the path's end": "O103 8.80 2.51 14.75; Ge115 8.78 2.55 16.72; Ge123 5.75 4.15 16.74; Ge124 8.20 5.92 16.74; O127 9.29 4.38 16.62; O132 6.87 2.64 16.62; O133 10.66 2.47 16.74; O138 8.26 0.74 16.74; O142 7.00 5.00 17.95; F145 8.63 2.75 18.47; H146 7.47 4.35 18.51"}, "run_times": ["search for the step's paths with the learned potential PET-MAD and D3(BJ) (146 atoms): 1,203 s on 16 vCPUs (AMD EPYC).", "starts for a second search with the learned potential PET-MAD and D3(BJ) (146 atoms): 275 s on 8 vCPUs (AMD EPYC).", "searches for saddles and their ends with a learned potential, and not DFT (146 atoms): 15 s on one shared H100.", "r²SCAN+rVV10 relaxation in VASP, with the learned potential PET-MAD choosing the steps, 2 runs (144 to 146 atoms): 750 to 778 s each on 32 vCPUs (AMD EPYC).", "r²SCAN+rVV10 single point in VASP, after a rough start in RPBE, 4 runs (144 to 146 atoms): 492 to 644 s each on 32 vCPUs (AMD EPYC).", "r²SCAN+rVV10 relaxation of a molecule in VASP, with the learned potential PET-MAD choosing the steps (2 atoms): 112 s on 8 vCPUs (AMD EPYC).", "r²SCAN+rVV10 single point of a molecule in VASP, after a rough start in RPBE (2 atoms): 94 s on 8 vCPUs (AMD EPYC).", "r²SCAN+rVV10 search for saddles and their ends in VASP, with the learned potential PET-MAD choosing the steps (146 atoms): 3,530 s on 32 vCPUs (Intel Xeon).", "search for the lowest product with the learned potential PET-MAD and D3(BJ) (146 atoms): 305 s on 16 vCPUs (Intel Xeon).", "rev-vdW-DF2 single point of a molecule in VASP, after a rough start in RPBE (2 atoms): 34 s on 8 vCPUs (AMD EPYC).", "RPBE single point of a molecule in VASP, after a rough start in RPBE (2 atoms): 20 s on 8 vCPUs (AMD EPYC).", "HSE06-D3(BJ) single point of a molecule in VASP, after a rough start in RPBE (2 atoms): 30 s on 8 vCPUs (AMD EPYC).", "rev-vdW-DF2 single point in VASP, after a rough start in RPBE, 2 runs (144 to 146 atoms): 678 to 1,267 s each on 16 vCPUs (AMD EPYC, Intel Xeon).", "RPBE single point in VASP, after a rough start in RPBE, 2 runs (144 to 146 atoms): 711 to 1,068 s each on 16 vCPUs (AMD EPYC, Intel Xeon).", "HSE06-D3(BJ) single point in VASP, after a rough start in RPBE, 2 runs (144 to 146 atoms): 1,445 to 1,685 s each on 32 vCPUs (AMD EPYC).", "r²SCAN+rVV10 force constants by finite differences in VASP, 2 runs (144 to 146 atoms): 11,041 to 29,240 s each on 32 vCPUs (AMD EPYC).", "r²SCAN+rVV10 force constants by finite differences in VASP (2 atoms): 263 s on 8 vCPUs (AMD EPYC)."]}